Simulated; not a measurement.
{"formula": "Zr2Pd5Pt", "space_group": "Pbam", "property": "Bader charges", "method": {"name": "r²SCAN, with Bader's analysis of the density", "program": "our DFT code", "known_error": "In our tests on over 100 crystals, our DFT code's and VASP's mean charges of an element differed by 0.01 e in the median, and by about 0.3 e at most, in perchlorates, where our DFT code's match a calculation with all the electrons."}, "notes": ["A Bader charge is not an oxidation state: in a salt it's usually smaller, and in an alloy it also counts how the atoms share the space.", "Our own script averages the atoms' charges, and gives any maximum of the density on a bond between two like atoms of a non-metal or metalloid to those atoms.", "Electrons between the atoms, as in an electride, count as an atom's unless the density has a maximum there.", "The values leave out spin–orbit coupling."], "values": {"mean_charges_e": {"Zr": 1.84, "Pd": -0.54, "Pt": -0.95}, "mean_basin_volumes_Å3": {"Zr": 12.3, "Pd": 16.8, "Pt": 19.4}}, "structure": {"cell": {"a": 5.669, "b": 11.343, "c": 3.987}, "sites": [["Zr", "4g", 0.2458, 0.3758, 0], ["Pd", "2b", 0, 0, 0.5], ["Pd", "4g", 0.2464, 0.1259, 0], ["Pd", "4h", 0.0036, 0.7498, 0.5], ["Pt", "2d", 0, 0.5, 0.5]], "relaxed_in": "r²SCAN", "starting_structure": "a calculated one from the Alexandria database"}, "ground_state": {"method": "r²SCAN", "program": "our DFT code", "energy_above_hull_meV_per_atom": 16, "magnetic_order": "none"}, "run_times": {"this_property": ["Our DFT code, r²SCAN single point with Bader charges (16 atoms, 324 k-points): 31 s on 16 vCPUs (Intel Xeon)."]}}